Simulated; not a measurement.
{"formula": "In(OH)3", "space_group": "R-3", "property": "relaxed structure and ground state", "method": {"name": "optB86b-vdW", "program": "VASP 6.6.1", "in_general": "The crystal is relaxed with density functional theory in VASP, a plane-wave PAW code, using optB86b-vdW, a nonlocal van der Waals functional, with spin. DFT starts from a learned potential's guess (PET-MAD or PET-OMat) where that lies near the starting structure, and from the starting structure too where the guess goes far. A few collinear magnetic orders are tried wherever a moment survives, and the relaxation keeps the starting symmetry unless such an order lowers it. All this is at 0 K, for perfectly ordered crystals, without zero-point energy, spin–orbit coupling or a Hubbard U. VASP gives the energies, forces and stresses, and our own optimiser moves the atoms and the cell, with the stress corrected for the finite cutoff.", "caveats": ["The real crystal is cubic, with each H in one of two places at random. This is an ordered model of it."]}, "structure": {"cell": {"a": 11.335, "c": 6.865}, "sites": [["In", "3a", 0, 0, 0], ["In", "9e", 0.5, 0, 0], ["O", "18f", 0.0052, 0.1637, 0.1744], ["O", "18f", 0.0543, 0.2734, 0.607], ["H", "18f", 0.0257, 0.5998, 0.6473], ["H", "18f", 0.0764, 0.881, 0.7371]], "relaxed_in": "optB86b-vdW", "starting_structure": "a calculated one from the Materials Project", "before_relaxation": {"space_group": "R-3", "cell": {"a": 11.299, "c": 6.842}, "sites": [["In", "3a", 0, 0, 0], ["In", "9e", 0.5, 0, 0], ["O", "18f", 0.0059, 0.1628, 0.1761], ["O", "18f", 0.0541, 0.2744, 0.6059], ["H", "18f", 0.0256, 0.6002, 0.6485], ["H", "18f", 0.0758, 0.8808, 0.7379]]}}, "values": {"volume_Å3_per_atom": 9.09, "density_g_per_cm3": 4.33, "formation_energy_eV_per_atom": -1.313, "band_gap_eV": 2.85, "least_direct_gap_eV": 2.95, "magnetic_order": "none"}, "notes_on_the_results": {"notes": ["Relaxed In(OH)₃: space group R-3, 28 atoms in the primitive cell, 9.09 Å³ per atom, 4.33 g/cm³", "Neighbours: In1 has 6 O at 2.18 Å [InO₆ octahedron]. In2 has 6 O (2 at 2.17, 2 at 2.18 and 2 at 2.21 Å) [InO₆ octahedron, angles 86 to 94°]. O1 has 1 H at 1.01 Å and 2 In at 2.17 and 2.18 Å (In–O–In 133°). O2 has 1 H at 1.00 Å and 2 In at 2.18 and 2.21 Å (In–O–In 131°). H1 has 1 O at 1.00 Å, and faces 1 O at 1.81 Å (O–H···O 175°). H2 has 1 O at 1.01 Å, and faces 1 O at 1.66 Å (O–H···O 173°). The shortest In–In distance is 3.99 Å.", "Formation energy: −1.313 eV per atom, from tetragonal In (space group I4/mmm), O₂ molecules and H₂ molecules.", "Magnetism: no moments survive from a start with parallel spins.", "Band gap (optB86b-vdW): 2.85 eV, indirect, from the zone-boundary point k = (0, 1, 0.5) to Γ. The least direct gap is 2.95 eV, at Γ. Here k is in the reciprocal axes of the conventional cell."]}, "run_times": {"this_calculation": ["The learned potential PET-MAD, first guess at the structure, which DFT may not use (28 atoms): 15 s on 4 vCPUs (AMD EPYC).", "VASP, optB86b-vdW single point, 2 runs (28 atoms): 73 s (3×3×3 k-mesh, spin-polarised, light settings) and 3.4 min (5×5×5 k-mesh) on 32 vCPUs (AMD EPYC).", "The learned potential PET-OMat, finite-difference Hessian to precondition DFT's relaxation (28 atoms): 10 s on 4 vCPUs (Intel Xeon).", "VASP, optB86b-vdW relaxation (28 atoms, 3×3×3 k-mesh, 4 steps): 1.8 min on 32 vCPUs (AMD EPYC).", "VASP, optB86b-vdW single point with band energies (28 atoms, 32 k-points, bands at 47 k-points): 5.4 min on 32 vCPUs (AMD EPYC).", "Together these used 6.3 vCPU-hours."]}}